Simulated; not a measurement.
{"formula": "EuThF6", "space_group": "Cmme", "property": "refractive index and optical absorption", "method": {"name": "r²SCAN by independent particles, moved to HSE06's gap, without excitons, local fields, phonons or spin–orbit coupling", "program": "dft", "known_error": "We have no test on magnets, and in our tests on 54 other crystals with direct gaps over 1.2 eV, it missed the refractive index measured below the gap by 3% on average."}, "notes": ["Spin–orbit coupling, which is left out, narrows the band gap by an estimated 0.32 eV, and may move the onsets by as much. A solar cell's efficiency could be far from this one.", "The onsets share the error of HSE06's gap. In our tests on three rock-salt chalcogenides of divalent europium, HSE06's gap was 1 to 1.5 eV narrower than the measured one, and we have no test on its other compounds.", "The remaining notes are on the crystal's structure and ground state.", "r²SCAN can make the volume of a compound of divalent Eu 5% too small.", "r²SCAN puts europium's filled 4f states too high, so the real gap may be much wider than r²SCAN's.", "With spin–orbit coupling a gap in r²SCAN is usually too narrow, so it needn't be nearer the real one than the gap without.", "r²SCAN can choose the wrong magnetic order, or give one to a crystal that really has none."], "caution": "Some of these results are doubtful; see the notes after them.", "values": {"refractive_index_at_long_wavelengths": 1.55, "electronic_permittivity": 2.41, "refractive_index_at_589_nm": 1.58, "refractive_index_at_589_nm_by_polarisation": {"along a": 1.56, "along b": 1.58, "along c": 1.58}, "birefringence_at_long_wavelengths": 0.016, "birefringence_at_589_nm": 0.021, "abbe_number": 28, "onset_of_direct_absorption_at_1_per_μm_eV": 3.48, "onset_above_band_gap_eV": 0.07, "onset_of_direct_absorption_at_10_per_μm_eV": 3.62, "direct_absorption_at_589_nm_per_μm": 0, "efficiency_of_an_ideal_solar_cell_0.5_μm_thick_by_direct_absorption_percent": 1.3}, "structure": {"cell": {"a": 8.152, "b": 11.442, "c": 5.601}, "sites": [["Eu", "4g", 0, 0.25, 0.4689], ["Th", "4a", 0.25, 0, 0], ["F", "8m", 0, 0.0867, 0.1591], ["F", "16o", 0.1823, 0.1326, 0.7205]], "relaxed_in": "r²SCAN", "starting_structure": "a calculated one, made by putting other elements into a structure from the Materials Project or the Crystallography Open Database and relaxing it with the learned potential PET-OMat"}, "ground_state": {"method": "r²SCAN", "program": "dft", "energy_above_hull_meV_per_atom": 13, "magnetic_order": "ferromagnetic", "kind_of_order_is_decided_in_this_method": false}, "notes_on_the_results": {"notes": ["Every transition is moved up by 2.31 eV, which makes the least direct gap 3.41 eV, as in HSE06. That is also its band gap.", "The transition across r²SCAN's least direct gap, at Γ, is forbidden or nearly so: its Kane energy 2|p|²/m is under 0.01 eV. No transition at that point up to 3.0 eV higher has a mean Kane energy of 1 eV.", "Some polarisation reaches 1 per μm at 3.46 eV, and at 3.54 eV all of them do, a spread of 0.08 eV. By axis, it is first reached at 3.54 eV along a, 3.47 eV along b and 3.46 eV along c. In between, the strongest absorption falls back to 1.8 per μm, at 3.54 eV.", "Up to 10 eV, the mean ε₂, smoothed by 0.1 eV, has peaks of 0.79 at 3.7 eV, 0.58 at 5.1 eV and 0.42 at 6.4 eV.", "The shift exceeds the gap that it corrects, so the strength of the absorption near the edge is uncertain. Where that absorption is strong, the index is uncertain too, even at long wavelengths. In a magnet one shift for all transitions is crude, and those within an ion's own shell, which colour many such crystals, are missing. r²SCAN misplaces the f levels of Eu, so the transitions from or to them are unreliable.", "The remaining notes are on the crystal's structure and ground state.", "The magnetic order is undecided, since the lowest states are too close to rank with confidence."]}, "run_times": {"this_property": ["HSE06 single point with band energies (16 atoms, 36 k-points, bands at 5 k-points, spin-polarised): 64 s on 16 vCPUs (Intel Xeon).", "r²SCAN single point with independent-particle optics (16 atoms, 160 k-points, 80-point k-mesh for the optics, 180 bands, k·p interpolation between the k-points, spin-polarised): 76 s on 16 vCPUs (Intel Xeon).", "r²SCAN single point with independent-particle optics (16 atoms, 160 k-points, 1 k-point for the optics, 70 empty bands, spin-polarised): 31 s on 16 vCPUs (AMD EPYC).", "Together these used 46 vCPU-minutes."]}}